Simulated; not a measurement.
{"formula": "RbMnScTe3", "space_group": "Cmcm", "property": "effective masses", "method": {"name": "r²SCAN+rVV10 without spin–orbit coupling or phonons, as the bare bands' conductivity masses, averaged over each edge's carriers at 300 K", "program": "The DFT code and BoltzTraP2 26.3.1", "known_error": "We have no test on magnets, whose masses depend strongly on the functional."}, "notes": ["A carrier's mass is the harmonic mean over directions.", "The distance to the next band is the least at one k-point, among the states within 0.1 eV of the edge.", "Spin–orbit coupling on its heavy atoms can change the masses markedly.", "The moments are held in their order, which a real crystal may have lost at 300 K. Another order, even of nearly the same energy, can halve or double a heavy mass.", "The remaining notes are on the crystal's structure and ground state.", "Without a U, the gap in r²SCAN+rVV10 of a compound with moments on an open d shell can be several times too narrow.", "With spin–orbit coupling a gap in r²SCAN+rVV10 is usually too narrow, so it needn't be nearer the real one than the gap without.", "r²SCAN+rVV10 can choose the wrong magnetic order, or give one to a crystal that really has none."], "caution": "The crystal's structure or ground state is in some doubt; see the notes after the results.", "structure": {"cell": {"a": 4.269, "b": 16.026, "c": 11.262}, "sites": [["Rb", "4c", 0, 0.2513, 0.25], ["Mn", "4c", 0, 0.5384, 0.25], ["Sc", "4a", 0, 0, 0], ["Te", "4c", 0, 0.9354, 0.25], ["Te", "8f", 0, 0.376, 0.5475]], "relaxed_in": "r²SCAN+rVV10", "starting_structure": "a calculated one from the Alexandria database"}, "values": {"electron_mass_mₑ": 1.5, "electron_masses_by_direction_mₑ": {"along c": 0.77, "along a": 1.4, "along b": 37}, "electron_density_of_states_mass_mₑ": 3.2, "effective_density_of_conduction_states_at_300_K_per_cm3": 1.4e+20, "distance_to_the_next_conduction_band_of_its_spin_eV": 0.01, "hole_mass_mₑ": 0.69, "hole_masses_by_direction_mₑ": {"along a": 0.3, "along c": 1.4, "along b": 3.4}, "hole_density_of_states_mass_mₑ": 0.99, "effective_density_of_valence_states_at_300_K_per_cm3": 2.5e+19, "distance_to_the_next_valence_band_of_its_spin_eV": 0.07}, "ground_state": {"method": "r²SCAN+rVV10", "program": "dft", "energy_above_hull_meV_per_atom": 0, "magnetic_order": "antiferromagnetic"}, "notes_on_the_results": {"notes": ["The magnetic cell is twice as large as the crystal's primitive cell. That folds the bands, so the next band can be the same one, brought from another wavevector.", "The remaining notes are on the crystal's structure and ground state.", "The ground state's band edges weren't searched for again with spin–orbit coupling, so its gap with that may be too wide."]}, "run_times": {"this_property": ["r²SCAN+rVV10 single point with band energies, 7 runs (24 atoms, 60 k-points, spin-polarised): from 54 s (bands at 1 k-point) to 7.1 min (bands at 320 k-points) on 16 vCPUs (Intel Xeon), summing to 28 min.", "BoltzTraP2, band interpolation and Boltzmann transport (24 atoms, 24 bands, 700 irreducible k-points): 21 s on 4 vCPUs (AMD EPYC).", "Together these used 7.4 vCPU-hours."]}}